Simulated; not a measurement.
{"formula": "LaScRuSi2", "space_group": "I-4m2", "property": "optical response and colour of a metal", "method": {"name": "r²SCAN", "program": "our DFT code", "known_error": "In our tests on 21 metals, its reflectance near 633 nm missed the measured one by 4 percentage points in the median, but by 19 to 28 in copper, TiN and AuAl₂, and in an earlier test by 38 in VN."}, "notes": ["The spectrum is that of independent particles, without local fields or spin–orbit coupling. The free electrons' damping isn't calculated, but taken as 0.1 eV. The transitions between bands are smeared by 0.1 eV, and their lifetimes, which would smooth peaks and dips, are left out.", "A reflectance is a flat surface's at normal incidence, and the colour is that of its mirror reflection in daylight. They and ε are means over polarisations. The film is free-standing and has that mean ε, and the sunlight is AM1.5G. The sphere is far smaller than the wavelength, and a value for a range is a mean over photon energy.", "r²SCAN misplaces the f levels of La, so the transitions from or to them are unreliable.", "The lowest plasmon is taken as the first energy at which ε₁ rises through zero with an ε₂ under 2, or under 5 if that zero is sharp. The strongest peak of energy loss can lie far higher. Over 8 eV ε₁ often grazes zero, so the plasmon can be many eV wide, and another zero could have counted. Its energy hasn't been tested against measurement."], "values": {"unscreened_plasma_energy_of_free_electrons_eV": 3.26, "least_unscreened_plasma_energy_over_polarisations_eV": 2.44, "polarisation_of_plasmon_and_onset": "across c", "lowest_plasmon_eV": 15.25, "interband_onset_eV": null, "reflectance_percent": {"450 nm": 48, "550 nm": 51, "633 nm": 53, "650 nm": 53}, "permittivity_at_633_nm": {"ε1": 4.5, "ε2": 23}, "interband_ε2": {"0.5 eV": 27, "0.75 eV": 20, "1 eV": 24, "1.25 eV": 24, "1.5 eV": 17, "2 eV": 22, "3 eV": 16, "5 eV": 7.5}, "colour_CIELAB": {"L*": 77, "a*": 1, "b*": 3, "C*": 3}, "sunlight_absorbed_by_an_opaque_piece_percent": 48, "daylight_through_a_10_nm_film_percent": 23, "width_of_hyperbolic_range_eV": 0.0, "absorption_of_a_small_sphere_in_water_um2_per_um3": {"400 to 700 nm": 13, "700 to 1350 nm": 4.6}, "mean_interband_ε2_from_800_to_2500_nm": 22}, "structure": {"cell": {"a": 4.142, "c": 11.365}, "sites": [["La", "2a", 0, 0, 0], ["Sc", "2c", 0, 0.5, 0.25], ["Ru", "2d", 0, 0.5, 0.75], ["Si", "4e", 0, 0, 0.3916]], "relaxed_in": "r²SCAN", "starting_structure": "a calculated one from the Alexandria database"}, "ground_state": {"method": "r²SCAN", "program": "our DFT code", "energy_above_hull_meV_per_atom": 113, "magnetic_order": "none"}, "repeats": [{"of": "a metal's optical spectrum", "report": ["Where the record gives no value, any figure that this repeat has for it isn't a value either.", "Optical spectrum by independent particles, in VASP with r²SCAN, on the structure that r²SCAN relaxed in our DFT code, without local fields or spin–orbit coupling. It takes from our DFT code what the highest bands add to ε₁. The free electrons' damping isn't calculated, but taken as 0.1 eV. VASP smears the transitions by 0.2 eV, against 0.1 in our DFT code, so more of the lowest ones' absorption can show at 0.5 eV.", "The free electrons' plasma energy is 3.22 eV (3.6 across c and 2.4 along c). The plasmon is given for light polarised across c, where the crystal conducts best. That polarisation's ε₁ first rises through zero at 0.72 eV, but with an ε₂ of 26 that is too damped to count as a plasmon. The lowest zero that is sharp, or has little loss, is the plasmon at 15.28 eV.", "The transitions between bands give a mean ε₂ of 26 at 0.5 eV, 24 at 1 eV, 22 at 2 eV, 16 at 3 eV and 7.7 at 5 eV. Up to 8 eV, it has peaks of 26 at 0.5 eV, 24 at 1.8 eV and 7.4 at 7.5 eV. For light polarised across c, their ε₂ is already over 1 at 0.3 eV, the lowest energy that is looked at, so no onset is given. A clear window, in which it stays under 1 just above the plasmon, is looked for only where the plasmon lies under 5 eV.", "At 633 nm (1.96 eV) the mean ε is 5.3 + 23i, which carries no surface plasmon at this wavelength, so that the quality −ε₁/ε₂ counts as 0, and a flat surface reflects 52%, as a mean over polarisations.", "It reflects 48% at 450 nm, 51% at 550 nm and 53% at 650 nm. In daylight that is a lightness L* of 77, with a* = 0 (red is positive and green negative) and b* = 3 (yellow is positive and blue negative), for a chroma of 3.", "An opaque piece absorbs 49% of sunlight (AM1.5G), and a free film 10 nm thick, with its ε averaged over directions, would pass 23% of daylight.", "A sphere of it in water, far smaller than the wavelength, has a cross-section for absorption, in μm² for each μm³, of 13 from 400 to 700 nm and 4.7 from 700 to 1350 nm, as means over photon energy. It has no strong, clear peak between 0.5 and 5 eV, but rises to 59 by 5 eV. The sphere's plasmon needs ε₁ near −3.5 and a small ε₂.", "From 800 to 2500 nm the transitions between bands give a mean ε₂ of 22. Within that range their ε₂ is 26 at 0.5 eV, 23 at 0.75 eV, 24 at 1 eV, 22 at 1.25 eV and 19 at 1.5 eV.", "From 5.55 eV to 6.13 eV, ε₁ is negative for one polarisation and positive for another, and that is the widest of several such stretches. But to count as hyperbolic it has to be larger in size than ε₂ in both, and no such range is 0.05 eV wide. Within that stretch it comes nearest at 5.88 eV, where ε is 0.56 + 7.3i across c and −1.0 + 7.8i along c.", "These values are from the mean of the spectra on several k-meshes, whose plasma energies are 3.2, 3.2 and 3.2 eV."]}], "notes_on_the_results": {"notes": ["The free electrons' plasma energy is 3.26 eV (3.6 across c and 2.4 along c). The plasmon is given for light polarised across c, where the crystal conducts best. That polarisation's ε₁ first rises through zero at 0.76 eV, but with an ε₂ of 22 that is too damped to count as a plasmon. The lowest zero that is sharp, or has little loss, is the plasmon at 15.25 eV. By axis, the lowest plasmons are: none under 8 eV (a zero at 0.76 eV is too damped) across c and 6.99 eV (a zero at 0.48 eV is too damped) along c.", "Up to 8 eV, the mean ε₂ of the transitions between bands has local peaks of 31 at 0.4 eV, 26 at 1.8 eV and 8.1 at 7.5 eV. For light polarised across c, the ε₂ of the transitions between bands is already over 1 at 0.3 eV, the lowest energy that is looked at, so no onset is given. A clear window, in which it stays under 1 just above the plasmon, is looked for only where the plasmon lies under 5 eV.", "The absorption of a small sphere of it in water has no strong, clear peak between 0.5 and 5 eV, but rises to 61 μm² per μm³ by 5 eV. The sphere's plasmon needs ε₁ near −3.5 and a small ε₂.", "From 3.70 eV to 4.18 eV, ε₁ is negative for one polarisation and positive for another, and that is the widest of several such stretches. But to count as hyperbolic it has to be larger in size than ε₂ in both, and no such range is 0.05 eV wide. Within that stretch it comes nearest at 4.04 eV, where ε is 0.98 + 9.7i across c and −2.5 + 9.5i along c."]}, "run_times": {"this_property": ["Our DFT code, r²SCAN single point with independent-particle optics (5 atoms, 800 k-points, 400-point k-mesh for the optics, 75 bands, k·p interpolation between the k-points): 32 s on 4 vCPUs (AMD EPYC)."]}}